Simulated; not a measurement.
{"formula": "K3Ra2UO6", "space_group": "C2/m", "property": "magnetic ground state among collinear orders", "method": {"name": "r²SCAN+U (U = 1 eV on uranium)", "program": "dft", "known_error": "On oxides and halides of Ce and uranium we have tested it on only two measured magnets, which are too few to give its error."}, "notes": ["The moments are spins alone, and a site's is that within a sphere whose radius is about 0.4 of its atom's shortest bond.", "The values with spin–orbit coupling rest on a further run, with no atom moved and the spins started along c. All the others leave it out. A small change in an actinide's spin doesn't show that the coupling matters little.", "Nearly all the compounds of Ra from which the hull is built are copies of like elements' compounds, so a missing competing phase is likelier than usual.", "The moments on uranium are the spins alone, without the orbital moment, which opposes the spin and is usually as large or larger. The real moments on uranium, and their order, may be quite different, or they may vanish.", "In our tests on UO₂, CeO₂ and CeF₃, the gap in r²SCAN+U was about 1 to 3 eV too narrow (against the measured gaps in Chen and Kaltsoyannis, J. Phys. Chem. C 126, 11426, 2022; Lukens et al., Chemical Science, 2023; and Itoh et al., Journal of Luminescence, 2009).", "With spin–orbit coupling a gap in r²SCAN+U is usually too narrow, so it needn't be nearer the real one than the gap without."], "caution": "Some of these results are doubtful; see the notes after them.", "structure": {"cell": {"a": 6.701, "b": 11.711, "c": 6.58, "beta": 109.97}, "sites": [["K", "2a", 0, 0, 0], ["K", "4g", 0, 0.3476, 0], ["Ra", "4h", 0, 0.1679, 0.5], ["U", "2d", 0, 0.5, 0.5], ["O", "4i", 0.2916, 0, 0.6933], ["O", "8j", 0.2005, 0.3659, 0.7005]], "relaxed_in": "r²SCAN+U (U = 1 eV on uranium)", "starting_structure": "a guess, made by putting other elements into another crystal's structure, with its cell estimated from like compounds, by learned potentials and a fit to DFT's volumes"}, "values": {"magnetic_order": "ferromagnetic", "kind_of_order_is_decided_in_this_method": false, "net_moment_μB_per_formula_unit": 1.0, "magnetisation_T": 0.048, "site_moments_μB": {"U": 0.91}, "with_spin_orbit": {"sizes_of_spin_moments_μB": {"U": 0.85}, "net_spin_moment_μB_per_formula_unit": 0.95}, "without_it_on_the_same_k_points": {"sizes_of_spin_moments_μB": {"U": 0.91}, "net_spin_moment_μB_per_formula_unit": 1.0}}, "ground_state": {"method": "r²SCAN+U", "program": "dft", "energy_above_hull_meV_per_atom": 0}, "notes_on_the_results": {"notes": ["The lowest orders that were compared lie within 1 meV per magnetic atom of each other, so in this method the crystal would order only below about 10 K, if at all, unless other pairs of spins couple more strongly.", "The magnetic order is undecided, since the lowest states are too close to rank with confidence. One of them has opposed spins and no net moment, and the values are for another.", "This is the lowest state found from seven collinear starts. With the full k-points, and relaxed only where that promised a gain, the best other state, in which the share of U–U pairs that are opposed is all at 6.58 Å, none at 6.70 Å and none at 6.75 Å, lies within 0.1 meV per U of it.", "The electrons with a U may settle in several states, and this is the lowest that a search found in this cell."]}}